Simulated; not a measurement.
{"material": "amorphous SiO₂/largely crystalline HfO₂ with an oxide layer of 75% Ti and 25% Nb", "family": "dipole layers between amorphous silica and largely crystalline hafnia", "design": {"dopant": "Ti", "codopant": "Nb", "share": 25}, "added_cations_1e14_per_cm2": {"Nb": 1.81, "Ti": 5.44}, "method": "Learned potentials made this structure. NEP89 quenched the two films, and PET-MAD relaxed them, and then, with every mass set to 25 u, melted the middle of the stack at 5000 K, held it at 3200 K for 4.5 ps, cooled it to 1400 K in 9 ps and then to 100 K, and relaxed it. r²SCAN at 500 eV (PAW, Γ point, dipole correction) then relaxed it for up to 12 steps, towards 0.12 eV/Å. Atoms tagged 0 stayed where the potentials put them, and those tagged 2 moved as one body. The undoped stacks' and crystalline oxides' values were calculated beforehand in the DFT code, with the same PAW files. A threshold shift is the vacuum step of a blank, which is the same stack with a layer of HfO₂, less this stack's.", "check_against_measurements": "This method missed its check: for six elements, differences between mean shifts were 0.32 V off, where 0.25 was allowed and predicting no change gives 0.44. That supports a large change's direction, and not its size. The other quantities are unchecked. No measured shift was compared for Nb. Measured with Ti alone, in other stacks: about +0.25 V for 1 nm of its oxide (Maeng et al., Applied Physics Letters 96, 082905, 2010).", "limits": "There is no silicon channel, gate metal or fixed charge, and the layer was put at the interface by hand. The potentials have no explicit long-range electrostatics. PET-MAD's energies favour large dipoles more than r²SCAN's do, so it probably exaggerates differences between layers. The slab's free faces can set its gap. The melt's height is fixed by an assumed volume for each oxide, which the added thickness mostly repeats.", "note": "This is one small glass. Its step scatters from glass to glass by 0.6 to 1.2 V, depending on the layer, so only the mean of many is a prediction. A state's shares are as the DFT code divides it among the atoms, and another division would give other shares.", "zero_of_the_shifts": "The blank only adds HfO₂ to HfO₂, which should shift nothing, yet its vacuum step lies 0.26 ± 0.05 V from that of the stack with no layer, for an unknown cause. So the zero of these shifts is unsure by about that much, and those from the blank were mostly more negative than the measured ones. This layer's mean shift is negative from the blank and positive from the stack with no layer, so the calculation doesn't show which way it moves a threshold.", "threshold_shift_of_all_cells_V": {"mean": -0.107, "standard_error": 0.066, "cells": 125, "mean_from_the_stack_with_no_layer": 0.155}, "r2SCAN": {"vacuum_step_hafnia_less_silica_eV": -1.863, "slab_gap_eV": 3.03, "highest_filled_state_shares": {"O": 0.95, "Si": 0.03, "Hf": 0.01, "Ti": 0.01, "Nb": 0.0}, "lowest_empty_state_shares": {"O": 0.27, "Si": 0.0, "Hf": 0.04, "Ti": 0.28, "Nb": 0.41}, "threshold_shift_V": 0.236, "largest_force_left_eV_per_angstrom": 0.099, "dopants": {"Nb": {"effective_coordination_number": 5.64, "oxygen_bond_angstrom": 1.982, "share_of_its_oxygens_on_Si": 0.1, "share_of_its_oxygens_on_Hf": 0.6}, "Ti": {"effective_coordination_number": 4.45, "oxygen_bond_angstrom": 1.881, "share_of_its_oxygens_on_Si": 0.4, "share_of_its_oxygens_on_Hf": 0.48}}, "Si_O_Si_bridges": 40, "oxygens_on_one_Si": 16, "O_O_bonds": 0}, "structure_from_the_learned_potentials": {"cell_angstrom": [10.5, 10.5, 29.0], "elements": "O O O Si O Si Si Si O O O O O O Si O Si Si O O O O O O Si O Si O O Si Si Si O Si O O O Si Si O O O O O O O O Si O O O Si O Si O O O O O O Si O Si O Si O Si O Si O Si O O O O O O O Hf O O O O O O Hf Hf Hf O Hf O Hf O O Hf O O O O O O O O O O Hf O O Hf O O O O Hf O Hf Hf O O O O Hf O Hf O O Hf O O O Hf Hf O O Hf Hf Hf Hf O Hf Hf O O Hf O Ti O O Ti Ti O O O O O O O O O Nb Ti Nb O O O O Ti O Ti", "tags": "1010001111111110011110001100010101011111001110111010111000000010011100001121121121221222111112221212112112221122111122222121122111112122222122211111111111111111111111111", "positions_angstrom": [[5.552, 7.496, 11.442], [4.009, 0.845, 5.712], [0.751, 3.714, 12.452], [4.506, 9.771, 5.827], [3.148, 3.468, 6.18], [2.521, 4.906, 6.776], [3.051, 4.851, 9.712], [9.007, 2.964, 9.198], [4.389, 10.185, 12.326], [10.059, 6.247, 17.005], [5.936, 1.562, 13.395], [8.429, 0.743, 19.452], [1.54, 5.092, 10.257], [7.842, 6.525, 12.523], [9.986, 9.581, 17.214], [4.399, 2.02, 8.072], [7.486, 9.611, 6.019], [4.027, 1.967, 9.627], [0.215, 3.591, 15.215], [3.34, 0.527, 9.981], [7.263, 9.01, 12.482], [7.993, 0.663, 5.877], [10.472, 0.589, 6.262], [8.596, 8.468, 5.604], [6.586, 7.548, 12.675], [6.904, 5.567, 10.321], [9.773, 7.464, 6.16], [3.448, 8.718, 5.116], [9.188, 4.302, 8.29], [1.615, 0.582, 13.656], [3.411, 1.947, 6.775], [7.951, 5.221, 11.56], [0.634, 7.739, 5.271], [0.322, 4.242, 10.976], [2.069, 1.305, 7.433], [1.442, 10.269, 12.255], [1.706, 7.625, 12.537], [8.537, 9.506, 11.584], [1.645, 6.726, 13.873], [7.68, 2.925, 10.056], [2.666, 6.396, 6.068], [0.243, 10.16, 8.657], [8.783, 8.931, 10.014], [3.284, 3.285, 10.092], [9.505, 5.194, 11.066], [9.349, 5.873, 6.087], [5.681, 9.744, 9.823], [0.85, 8.793, 11.832], [0.793, 8.329, 10.265], [8.902, 1.745, 8.156], [5.32, 1.638, 10.663], [9.834, 4.478, 6.801], [4.224, 5.713, 10.366], [4.661, 0.013, 10.827], [10.379, 2.94, 10.1], [1.863, 9.152, 6.956], [10.144, 7.732, 7.737], [6.03, 9.548, 5.246], [9.42, 3.087, 5.996], [0.948, 4.583, 6.95], [9.185, 1.55, 6.555], [3.348, 5.159, 8.133], [5.605, 6.535, 10.154], [7.209, 9.273, 7.581], [2.166, 7.961, 5.842], [2.545, 1.968, 13.587], [10.175, 8.717, 9.127], [9.825, 8.905, 12.375], [1.078, 0.036, 7.317], [4.611, 9.432, 7.425], [5.838, 8.989, 8.379], [5.655, 7.423, 8.768], [0.796, 9.116, 18.079], [3.251, 0.509, 19.38], [1.722, 4.263, 23.832], [8.022, 2.386, 15.274], [8.27, 7.157, 19.895], [4.161, 0.754, 23.882], [2.445, 2.361, 19.801], [1.09, 2.825, 18.429], [1.758, 2.516, 21.875], [5.791, 6.974, 13.981], [1.721, 0.763, 23.828], [6.974, 7.757, 23.832], [4.551, 1.294, 15.896], [5.599, 4.257, 22.358], [0.351, 4.26, 22.356], [8.267, 6.006, 23.456], [9.05, 3.109, 19.792], [7.077, 2.539, 19.738], [3.617, 9.477, 17.284], [2.368, 6.018, 19.779], [2.454, 3.912, 16.054], [4.164, 4.256, 23.882], [5.599, 0.755, 22.359], [9.412, 0.759, 23.884], [9.923, 0.701, 17.073], [1.76, 9.508, 21.874], [5.991, 9.688, 18.174], [9.415, 4.258, 23.882], [0.68, 0.88, 20.121], [0.664, 7.832, 20.287], [9.73, 2.511, 22.066], [0.406, 5.407, 19.291], [2.3, 5.661, 17.758], [8.265, 9.506, 23.458], [9.735, 9.511, 22.068], [4.482, 2.506, 22.069], [7.292, 9.544, 19.663], [6.504, 2.177, 17.745], [7.009, 6.008, 21.873], [9.733, 6.008, 22.063], [3.151, 7.981, 19.586], [3.919, 4.468, 17.314], [5.823, 7.888, 20.163], [7.087, 2.108, 11.803], [8.264, 2.508, 23.459], [4.484, 9.505, 22.066], [7.01, 9.502, 21.875], [6.974, 4.26, 23.829], [1.723, 7.757, 23.826], [4.758, 0.866, 17.757], [1.76, 6.005, 21.87], [9.898, 7.142, 18.898], [7.47, 4.496, 18.384], [4.484, 6.006, 22.066], [0.348, 0.761, 22.359], [5.982, 0.805, 20.203], [3.917, 2.733, 18.32], [5.93, 4.137, 20.324], [1.889, 9.536, 19.703], [0.726, 4.451, 17.172], [9.415, 7.756, 23.879], [10.077, 8.763, 15.83], [0.351, 7.757, 22.354], [5.602, 7.755, 22.359], [3.015, 6.005, 23.454], [3.014, 2.507, 23.457], [4.164, 7.755, 23.882], [6.601, 5.952, 19.606], [3.015, 9.504, 23.456], [7.007, 2.506, 21.876], [6.971, 0.756, 23.829], [4.757, 7.979, 18.257], [0.188, 1.021, 14.333], [3.506, 8.819, 15.537], [0.056, 6.437, 14.205], [8.819, 8.961, 18.192], [9.867, 1.864, 18.902], [1.708, 3.645, 14.002], [5.023, 9.441, 14.781], [2.575, 10.209, 14.64], [5.633, 4.596, 16.249], [7.733, 7.814, 15.41], [7.56, 3.922, 12.444], [2.874, 4.217, 20.268], [8.37, 0.613, 11.603], [2.408, 5.295, 13.698], [2.274, 7.526, 15.106], [7.416, 3.677, 16.662], [9.434, 7.074, 15.456], [6.37, 6.606, 15.775], [9.388, 3.147, 17.239], [6.586, 6.966, 17.744], [7.943, 5.303, 15.708], [4.534, 5.888, 18.846], [9.732, 2.014, 15.581], [4.548, 7.217, 16.347], [4.613, 0.606, 14.105]]}, "structure_after_r2SCAN": {"cell_angstrom": [10.5, 10.5, 29.0], "elements": "O O O Si O Si Si Si O O O O O O Si O Si Si O O O O O O Si O Si O O Si Si Si O Si O O O Si Si O O O O O O O O Si O O O Si O Si O O O O O O Si O Si O Si O Si O Si O Si O O O O O O O Hf O O O O O O Hf Hf Hf O Hf O Hf O O Hf O O O O O O O O O O Hf O O Hf O O O O Hf O Hf Hf O O O O Hf O Hf O O Hf O O O Hf Hf O O Hf Hf Hf Hf O Hf Hf O O Hf O Ti O O Ti Ti O O O O O O O O O Nb Ti Nb O O O O Ti O Ti", "tags": "1010001111111110011110001100010101011111001110111010111000000010011100001121121121221222111112221212112112221122111122222121122111112122222122211111111111111111111111111", "positions_angstrom": [[5.742, 7.512, 11.415], [4.009, 0.845, 5.712], [0.996, 3.561, 12.351], [4.506, 9.771, 5.827], [3.148, 3.468, 6.18], [2.521, 4.906, 6.776], [3.148, 4.866, 9.718], [9.102, 2.958, 9.18], [4.642, 10.186, 12.33], [10.587, 6.171, 16.815], [6.119, 1.664, 13.392], [8.992, 0.701, 19.21], [1.634, 5.084, 10.245], [8.057, 6.532, 12.398], [10.514, 9.494, 16.982], [4.399, 2.02, 8.072], [7.486, 9.611, 6.019], [4.134, 1.992, 9.644], [0.697, 3.518, 15.062], [3.46, 0.562, 10.039], [7.494, 9.018, 12.492], [7.993, 0.663, 5.877], [10.472, 0.589, 6.262], [8.596, 8.468, 5.604], [6.82, 7.558, 12.607], [7.004, 5.546, 10.272], [9.773, 7.464, 6.16], [3.448, 8.718, 5.116], [9.188, 4.302, 8.29], [2.011, 0.471, 13.495], [3.411, 1.947, 6.775], [8.075, 5.184, 11.493], [0.634, 7.739, 5.271], [0.466, 4.158, 10.93], [2.069, 1.305, 7.433], [1.781, 10.173, 12.106], [2.004, 7.574, 12.338], [8.757, 9.523, 11.597], [2.071, 6.631, 13.638], [7.812, 2.968, 10.088], [2.666, 6.396, 6.068], [0.243, 10.16, 8.657], [8.889, 8.909, 10.045], [3.421, 3.315, 10.134], [9.64, 5.08, 11.056], [9.349, 5.873, 6.087], [5.772, 9.758, 9.804], [1.085, 8.74, 11.712], [0.918, 8.273, 10.158], [8.902, 1.745, 8.156], [5.472, 1.661, 10.636], [9.834, 4.478, 6.801], [4.318, 5.736, 10.367], [4.81, 0.05, 10.826], [10.522, 2.892, 10.001], [1.863, 9.152, 6.956], [10.144, 7.732, 7.737], [6.03, 9.548, 5.246], [9.42, 3.087, 5.996], [0.948, 4.583, 6.95], [9.185, 1.55, 6.555], [3.348, 5.159, 8.133], [5.71, 6.532, 10.142], [7.209, 9.273, 7.581], [2.166, 7.961, 5.842], [2.968, 1.844, 13.426], [10.233, 8.695, 9.109], [10.092, 8.931, 12.331], [1.078, 0.036, 7.317], [4.611, 9.432, 7.425], [5.838, 8.989, 8.379], [5.655, 7.423, 8.768], [1.314, 9.001, 17.852], [3.84, 0.494, 19.254], [2.332, 4.226, 23.613], [8.498, 2.324, 15.082], [8.855, 7.076, 19.659], [4.771, 0.717, 23.663], [3.004, 2.34, 19.591], [1.643, 2.784, 18.214], [2.367, 2.479, 21.656], [6.042, 6.979, 13.916], [2.331, 0.726, 23.609], [7.584, 7.72, 23.614], [4.826, 1.305, 15.836], [6.209, 4.22, 22.14], [0.96, 4.222, 22.137], [8.877, 5.969, 23.237], [9.648, 3.058, 19.587], [7.671, 2.502, 19.522], [4.052, 9.412, 17.206], [2.966, 5.958, 19.579], [2.963, 3.898, 15.818], [4.774, 4.219, 23.664], [6.208, 0.718, 22.141], [10.022, 0.722, 23.665], [10.492, 0.615, 16.856], [2.369, 9.47, 21.655], [6.517, 9.651, 17.961], [10.024, 4.221, 23.663], [1.256, 0.82, 19.893], [1.24, 7.814, 20.076], [10.34, 2.474, 21.847], [0.985, 5.364, 19.113], [2.842, 5.605, 17.56], [8.875, 9.468, 23.239], [10.345, 9.474, 21.85], [5.092, 2.468, 21.85], [7.845, 9.503, 19.426], [7.01, 2.156, 17.548], [7.619, 5.971, 21.654], [10.343, 5.971, 21.844], [3.734, 7.928, 19.459], [4.438, 4.426, 17.074], [6.421, 7.852, 19.947], [7.258, 2.115, 11.793], [8.874, 2.471, 23.24], [5.094, 9.468, 21.847], [7.62, 9.465, 21.656], [7.583, 4.223, 23.61], [2.333, 7.719, 23.607], [5.27, 0.831, 17.64], [2.37, 5.967, 21.651], [10.489, 7.093, 18.688], [8.047, 4.462, 18.172], [5.094, 5.968, 21.847], [0.958, 0.724, 22.14], [6.569, 0.767, 19.981], [4.456, 2.734, 18.148], [6.534, 4.095, 20.112], [2.467, 9.48, 19.447], [1.258, 4.402, 16.98], [10.025, 7.719, 23.66], [10.547, 8.665, 15.606], [0.96, 7.72, 22.135], [6.212, 7.718, 22.14], [3.624, 5.968, 23.236], [3.624, 2.47, 23.238], [4.774, 7.718, 23.664], [7.175, 5.903, 19.383], [3.625, 9.467, 23.238], [7.617, 2.469, 21.657], [7.58, 0.719, 23.61], [5.289, 7.944, 18.094], [0.589, 0.964, 14.124], [3.919, 8.732, 15.43], [0.496, 6.308, 14.012], [9.34, 8.907, 17.969], [10.44, 1.799, 18.684], [2.114, 3.557, 13.793], [5.382, 9.467, 14.735], [2.897, 10.116, 14.558], [6.162, 4.567, 16.036], [8.194, 7.701, 15.128], [7.65, 3.945, 12.451], [3.454, 4.174, 20.104], [8.571, 0.632, 11.628], [2.798, 5.189, 13.382], [2.776, 7.381, 14.858], [7.959, 3.635, 16.454], [9.893, 6.964, 15.262], [6.827, 6.539, 15.605], [9.89, 3.056, 17.047], [7.116, 6.937, 17.518], [8.473, 5.248, 15.514], [5.088, 5.833, 18.651], [10.209, 1.934, 15.398], [5.002, 7.171, 16.228], [4.856, 0.642, 14.068]]}, "run_times": ["melt and quench of 2 cells with the learned potential PET-MAD, 64 runs (169 atoms): 2,472 to 5,498 s each on 4 vCPUs (AMD EPYC, Intel Xeon).", "r²SCAN relaxation, 127 runs (169 atoms): 113 to 826 s each on 16 vCPUs (AMD EPYC, Intel Xeon).", "HSE06 single point, 4 runs (169 atoms): 507 to 950 s each on 16 vCPUs (AMD EPYC, Intel Xeon)."]}